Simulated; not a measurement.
{"formula": "Cu2P2O7", "space_group": "C2/c", "property": "surface energy and band edges", "of": {"face": "(1 0 -1)", "termination": "O, with O (out of CuO) at 0.43 Å, O (out of PO) at 0.65 Å, P (out of PO) at 0.80 Å, Cu (out of CuO) at 0.92 Å and O at 2.32 Å beneath it as cut"}, "method": {"name": "r²SCAN on a slab, with HSE06 for the band edges that are marked so", "program": "dft", "known_error": "Magnets with a gap are untested, and on ten faces of other crystals ionisation energies were on average 0.8 eV too low in r²SCAN and 0.4 eV off in HSE06, and up to 1.7 and 1.1 too low."}, "notes": ["The slab was started in the crystal's magnetic order, and no other was tried at the face.", "The band edges are the crystal's own, and leave out the face's states in the gap.", "The moments are sizes, for each element's outermost atoms, however deep those lie. Each is within a sphere whose radius is about 0.4 of its atom's shortest bond, so a change in that bond at the face changes the value by that alone.", "The cut isn't flat, but goes round some atoms.", "The cut breaks 15.7 Cu–O (1.93 to 2.32 Å) bonds per nm², for the two new faces together.", "The slab's atoms weren't shaken in DFT, so any distortion that orders the orbitals at the face may have been missed. In our tests with a U on six faces whose ions have a choice of orbitals, shaking lowered two surface energies, by 12 and 23%.", "The slab is bare and stoichiometric. A learned potential (PET-OMat) chose its cut and starting positions, from which r²SCAN relaxed it, with its middle held. A reconstruction may have been missed.", "The remaining notes are on the crystal's structure and ground state.", "r²SCAN can choose the wrong magnetic order, or give one to a crystal that really has none."], "caution": "Some of these results are doubtful; see the notes after them.", "values": {"surface_energy_J_per_m2": 0.56, "ionisation_energy_eV": 8.08, "electron_affinity_eV": 6.47, "ionisation_energy_hse06_eV": 9.46, "electron_affinity_hse06_eV": 5.13, "gap_at_face_eV": 1.19, "filled_surface_states_above_valence_top_eV": 0.27, "empty_surface_states_below_conduction_bottom_eV": 0.15, "tensile_surface_stress_averaged_over_directions_N_per_m": 0.5, "outer_atoms_move_out_from_slab_middle_A": {"O": -0.23}, "moment_within_spheres_of_topmost_atoms_μB": {"Cu": 0.63}, "their_moment_within_spheres_in_the_crystal_μB": {"Cu": 0.72}}, "structure": {"cell": {"a": 7.034, "b": 8.111, "c": 9.225, "beta": 110.72}, "sites": [["Cu", "8f", 0.0244, 0.1867, 0.4915], ["P", "8f", 0.1925, 0.4887, 0.7067], ["O", "4e", 0, 0.5599, 0.25], ["O", "8f", 0.1277, 0.0009, 0.137], ["O", "8f", 0.164, 0.3509, 0.121], ["O", "8f", 0.2229, 0.3432, 0.6134]], "relaxed_in": "r²SCAN", "starting_structure": "a measured one from the Crystallography Open Database", "slab": {"atoms": 132, "thickness_A": 19.3, "surface_cell": {"a": 8.11, "b": 9.42, "gamma": 90.0}}}, "ground_state": {"method": "r²SCAN", "program": "dft", "energy_above_hull_meV_per_atom": 0, "magnetic_order": "antiferromagnetic"}, "notes_on_the_results": {"notes": ["Relaxing moves O atoms by up to 2.3 Å, so the values are of a face that has rearranged, and may no longer end as it was cut.", "The remaining notes are on the crystal's structure and ground state.", "Without a U, the gap in r²SCAN of a compound with moments on an open d shell can be several times too narrow."]}, "run_times": {"this_property": ["The learned potential PET-OMat, first guess at the structure, which DFT may not use (44 atoms): 12 s on 4 vCPUs (Intel Xeon).", "The learned potential PET-OMat, screening and relaxations of candidate slabs, 5 runs: from 9 s (at most 96 atoms) to 19 min (at most 200 atoms, 8 faces) on 16 vCPUs (AMD EPYC), summing to 34 min.", "r²SCAN relaxation in a fixed cell, 6 runs (spin-polarised, cell with vacuum): from 2.7 min (88 atoms, 6 k-points, 8 steps) to 11 min (176 atoms, 9 k-points, 7 steps) on 16 vCPUs (Intel Xeon), summing to 30 min.", "r²SCAN single point, 12 runs (spin-polarised): from 10 s (44 atoms, 3×3×3 k-mesh) to 6.7 min (176 atoms, 12 k-points, cell with vacuum) on 16 vCPUs (Intel Xeon), summing to 29 min.", "r²SCAN single point with band energies, 4 runs (spin-polarised): from 18 s (44 atoms, 20 k-points, bands at 1 k-point) to 10 min (176 atoms, 12 k-points, bands at 14 k-points, cell with vacuum) on 16 vCPUs (Intel Xeon), summing to 26 min.", "HSE06 single point with band energies (44 atoms, 20 k-points, bands at 3 k-points, spin-polarised): 66 s on 32 vCPUs (AMD EPYC).", "HSE06 single point, 3 runs (4 k-points, spin-polarised, cell with vacuum): from 5.6 min (88 atoms) to 12 min (132 atoms) on 16 vCPUs (Intel Xeon), summing to 27 min.", "Together these used 39 vCPU-hours.", "These runs were for 3 cuts of its faces together."]}}